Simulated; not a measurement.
{"formula": "K2CaSn2S4", "space_group": "C2/m", "property": "refractive index and optical absorption", "method": {"name": "r²SCAN+rVV10 by independent particles, moved to HSE06's gap, without excitons, local fields, phonons or spin–orbit coupling", "program": "dft", "known_error": "In our tests on 54 crystals with direct gaps over 1.2 eV, it missed the refractive index measured below the gap by 3% on average, while Abbe numbers were about a quarter too high, and absorption near the edge was often only half the measured."}, "notes": ["Local fields would lower the index and the absorption most for light polarised perpendicular to its layers. In our tests on four layered semiconductors, that index less the one within the layers was 0.2 to 0.6 too high, so a large birefringence may be half the real one, and a small one many times too small or of the wrong sign.", "The onsets share the error of HSE06's gap. In our tests on 150 semiconductors to which it gave 1 to 4 eV, HSE06 missed the measured gap by 0.3 eV on average, and was up to about 1 eV too narrow in ionic ones.", "The remaining notes are on the crystal's structure and ground state.", "The gap in r²SCAN+rVV10 is typically 20 to 30% too narrow, by our tests."], "caution": "Some of these results are doubtful; see the notes after them.", "structure": {"cell": {"a": 16.222, "b": 4.045, "c": 9.95, "beta": 125.04}, "sites": [["K", "4i", 0.1192, 0, 0.779], ["Ca", "2a", 0, 0, 0], ["Sn", "4i", 0.2881, 0, 0.6518], ["S", "4i", 0.2116, 0, 0.1709], ["S", "4i", 0.4711, 0, 0.7773]], "relaxed_in": "r²SCAN+rVV10", "starting_structure": "a calculated one from the Alexandria database"}, "values": {"refractive_index_at_long_wavelengths": 2.45, "electronic_permittivity": 6.01, "refractive_index_at_589_nm": 2.87, "refractive_index_at_589_nm_by_polarisation": {"perpendicular to the bc plane": 2.31, "along c": 2.8, "along b": 3.45}, "birefringence_at_long_wavelengths": 0.456, "birefringence_at_589_nm": 1.136, "abbe_number": null, "onset_of_direct_absorption_at_1_per_μm_eV": 1.68, "onset_above_band_gap_eV": 0.08, "onset_of_direct_absorption_at_10_per_μm_eV": 2.29, "direct_absorption_at_589_nm_per_μm": 6.4, "efficiency_of_an_ideal_solar_cell_0.5_μm_thick_by_direct_absorption_percent": 27.3}, "ground_state": {"method": "r²SCAN+rVV10", "program": "dft", "energy_above_hull_meV_per_atom": 48, "magnetic_order": "none"}, "notes_on_the_results": {"notes": ["Every transition is moved up by 0.29 eV, which makes the least direct gap 1.66 eV, as in HSE06. The band gap in HSE06 is 1.60 eV, and without phonons nothing is absorbed between the two.", "The transition across r²SCAN+rVV10's least direct gap, at Γ, is weak: its Kane energy 2|p|²/m is 0.86 eV, as a mean over polarisations. The first transition at that point whose mean Kane energy is 1 eV or more lies 1.45 eV higher.", "Some polarisation reaches 1 per μm at 1.66 eV, and at 2.78 eV all of them do, a spread of 1.11 eV. The first polarisation lies at 17° from c and the last at 24° from a, 84° apart.", "Up to 9 eV, the mean ε₂, smoothed by 0.1 eV, has peaks of 5.5 at 2.7 eV, 4.9 at 4.0 eV, 6.8 at 4.9 eV and 6.5 at 5.8 eV.", "Light of 589 nm lies above the direct gap, so the index there is the real part of a complex one, which we haven't tested and which can change fast with the wavelength. The mean index rises by 0.3616 from 656 to 486 nm, for an Abbe number of 5.2, which doesn't count, since the crystal absorbs at or near those wavelengths.", "Sunlight (AM1.5G) offers 25.4 mA/cm² above the band gap of 1.60 eV, of which a film 500 nm thick on a mirror, with no reflection at its front, absorbs 22.8 by direct transitions. With only the radiative loss of a perfect absorber with that gap, a film's efficiency would be 27.3%."]}, "run_times": {"this_property": ["HSE06 single point with band energies (9 atoms, 81 k-points, bands at 6 k-points): 15 s on 16 vCPUs (AMD EPYC).", "r²SCAN+rVV10 single point with independent-particle optics (9 atoms, 81 k-points, 93 bands, k·p interpolation between the k-points): 54 s on 4 vCPUs (AMD EPYC).", "r²SCAN+rVV10 single point with independent-particle optics (9 atoms, 81 k-points, 1 k-point for the optics, 20 empty bands): 26 s on 4 vCPUs (AMD EPYC).", "Together these used 9.3 vCPU-minutes."]}}